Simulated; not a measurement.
{"formula": "LaCeH2Se2", "space_group": "P-6m2", "property": "magnetic ground state among collinear orders", "method": {"name": "r²SCAN", "program": "dft", "known_error": "On compounds of Ce, Yb and the actinides in our tests, it told rightly whether a magnet has a net moment or is an antiferromagnet in 29 of 41, and gave moments to 30 of 43 that have no magnetic order. Its competing phases and elements may have used any of our builds. Put on one zero, their energies agreed within 0.13 meV per atom in nine of ten, but about one magnetic run in fifty ended in another state."}, "notes": ["The moments are spins alone, and a site's is that within a sphere whose radius is about 0.4 of its atom's shortest bond.", "r²SCAN leaves the 4f electron of trivalent Ce at the Fermi level, which can make an insulator a metal. A partly filled 4f shell has several states in r²SCAN, and a calculation can end in one that is up to 0.1 eV per atom above the lowest.", "Beside the open 4f shell of trivalent Ce, Eu or Yb, the gap in r²SCAN usually opens at the 4f levels, and was 4 to 8 times too narrow in our tests on five oxides.", "The moment on Ce is the spin alone, without the orbital moment, which opposes the spin and is usually larger."], "caution": "Some of these results are doubtful; see the notes after them.", "structure": {"cell": {"a": 4.093, "c": 8.038}, "sites": [["La", "1a", 0, 0, 0], ["Ce", "1d", "1/3", "2/3", 0.5], ["H", "1b", 0, 0, 0.5], ["H", "1c", "1/3", "2/3", 0], ["Se", "2i", "2/3", "1/3", 0.2524]], "relaxed_in": "r²SCAN", "starting_structure": "a calculated one from the Open Quantum Materials Database"}, "values": {"magnetic_order": "antiferromagnetic", "kind_of_order_is_decided_in_this_method": false, "net_moment_μB_per_formula_unit": 0.0, "site_moments_μB": {"Ce": [0.93, -0.93]}, "list_of_orders": [{"order": "the ground state's order (spins opposed in 2/3 of the Ce–Ce pairs at 4.09 Å, 1/3 at 7.08 Å and none at 8.05 Å)", "energy_meV_per_magnetic_atom": -134}, {"order": "spins opposed in 2/3 of the Ce–Ce pairs at 4.09 Å, 2/3 at 7.08 Å and all at 8.05 Å", "energy_meV_per_magnetic_atom": -5.8}, {"order": "spins opposed in 2/3 of the Ce–Ce pairs at 4.09 Å, 2/3 at 7.08 Å and none at 8.05 Å", "energy_meV_per_magnetic_atom": -5.7}, {"order": "parallel spins", "energy_meV_per_magnetic_atom": 0}]}, "ground_state": {"method": "r²SCAN", "program": "dft", "energy_above_hull_meV_per_atom": 1}, "notes_on_the_results": {"notes": ["By their coarse meshes of k-points, the list's energies can be several meV off.", "The magnetic order is undecided, since the states that were compared may fill their orbitals differently. The values are for the one that ends lowest. Spins are opposed in 2/3 of the Ce–Ce pairs at 4.09 Å. The spins form (110) layers 2.0 Å apart, two up and two down.", "This is the lowest state found from six collinear starts. The list's distances and energies, per Ce, are from rougher runs with fewer k-points, on the structure relaxed from parallel spins. With the two compared states relaxed and with the full k-points, this state lies 135 meV per Ce below parallel spins. The list leaves out further states, from +0.1 up.", "In our runs on such 4f spins, the parallel order and the best opposed one mostly lie within a few meV, so a difference this large probably comes from another filling of the 4f orbitals. So the order is in doubt."]}}